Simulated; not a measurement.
{"material": "amorphous Ge₃₉Te₃₂Se₂₉", "family": "selector and phase-change alloys", "design": {"base": "Ge", "second": "Te", "second_percent": 32, "third": "Se", "third_percent": 29, "fourth": null, "fourth_percent": 0}, "nominal_atomic_percent": {"Ge": 39.0, "Se": 29.0, "Te": 32.0}, "method": "One cell of this glass, which learned potentials quenched from the melt and DFT then relaxed. One cell's values scatter about the glass's. The melts were cooled under a load, which was chosen to bring six trial glasses near their measured densities. So fast a quench leaves more disorder than a real glass has, and the composition may really crystallise or unmix. VASP then calculated the cells in r²SCAN+rVV10 at one k-point, without spin. A cell counts as relaxed if no force is over 0.15 eV/Å. A learned potential proposes how the ions follow a strain or a field, and directions in which it slides are pinned. That can leave one cell's modulus a fifth too high. The moduli are Voigt's averages, an upper bound. Neighbours are counted within 0.4 Å of the sum of their covalent radii but not across four-membered rings, and their means are over the atoms. The mean bond length averages each kind of bond's median. The formation energy is from the elements' crystals and molecules, whose runs had their own cutoff and k-meshes, with no correction. The electrons' responses are plain r²SCAN's. The spectrum is of independent electrons on a finer mesh, with the empty bands raised by HSE06's shift. Tauc's line is fitted where α is 100,000 to 400,000 per cm. The index is at 1550 nm, from that spectrum alone. The index leaves out the defects' absorption, below the Tauc gap or under 0.25 eV in r²SCAN. A nearly gapless cell's index can be a fifth from the others'.", "check_against_measurements": {"summary": "Against measurements on chalcogenide films and glasses, this method's mean error, and its root-mean-square error in a change, were: density 3% low and 4% (32 cases, and 1 with no value); Young's modulus 14% low and 20% (32 cases); index 7% high and 11% (18 cases); dielectric constant κ 4% high and 24% (8 cases, and 2 with no value); Tauc gap 22% low and 29% (27 cases). Over amorphous materials of all sorts, they were 1% high and 2% for 50 bond lengths, and 1% high and 13% for 53 coordination numbers. Between like materials the Tauc gap did no better than predicting no change. There were too few cases to judge dielectric constant κ. No formation energy or thermal conductivity was compared.", "properties": {"density": {"bar": "met", "least_change_taken_as_resolved": "10%"}, "Young's modulus": {"bar": "missed, with an error in a change of 20%, against a bar of 13% and 44% for predicting no change", "least_change_taken_as_resolved": "22%"}, "refractive index": {"bar": "missed, with an error in a change of 11%, against a bar of 3.5% and 22% for predicting no change", "least_change_taken_as_resolved": "13%"}, "mean bond length": {"bar": "missed, with an error in a change of 2.7% among films, against a bar of 2% and 22% for predicting no change", "least_change_taken_as_resolved": "4%"}, "mean coordination number": {"bar": "missed, with an error in a change of 13% (15% among films), against a bar of 10% and 69% for predicting no change", "least_change_taken_as_resolved": "17%"}}, "failed": {"Tauc gap, between like materials": "an error in a change of 29%, against a bar of 9% and 24% for predicting no change"}}, "atoms_in_the_cell": {"Ge": 39, "Se": 29, "Te": 32}, "density_g_per_cm3": 4.889, "youngs_modulus_gpa": 19.944, "mean_coordination": 2.72, "mean_bond_length_angstrom": 2.529, "formation_energy_ev_per_atom": -0.044, "bulk_modulus_gpa": 15.73, "shear_modulus_gpa": 7.738, "failures": [], "structure_from_the_learned_potential": {"cubic_cell_side_angstrom": 14.448, "positions_angstrom": {"Ge": [[2.95, 5.649, 6.281], [11.734, 11.993, 11.158], [5.162, 13.457, 11.654], [9.26, 9.958, 8.961], [12.531, 4.532, 9.956], [7.289, 13.997, 4.534], [6.44, 2.033, 14.412], [2.753, 2.053, 6.147], [0.766, 11.601, 5.394], [10.24, 1.281, 7.172], [10.009, 9.697, 12.391], [13.697, 13.297, 13.705], [7.719, 4.63, 6.236], [8.311, 9.676, 5.5], [10.536, 5.181, 3.576], [1.126, 3.166, 8.705], [7.406, 8.501, 0.442], [4.662, 6.354, 14.024], [10.172, 3.875, 9.863], [12.098, 3.301, 0.843], [12.227, 13.751, 4.793], [7.247, 5.937, 9.983], [0.998, 11.663, 13.104], [6.128, 11.982, 8.089], [2.572, 7.181, 2.482], [2.906, 0.489, 13.878], [1.29, 10.7, 10.787], [4.53, 4.353, 7.94], [0.754, 6.874, 9.113], [7.121, 9.694, 2.62], [9.618, 1.378, 2.656], [11.106, 2.866, 4.095], [3.798, 9.385, 12.742], [7.682, 12.183, 0.443], [4.336, 9.22, 8.441], [2.483, 3.592, 1.886], [7.419, 2.398, 11.488], [2.603, 10.535, 2.037], [13.398, 10.863, 2.306]], "Se": [[3.005, 4.656, 14.124], [2.578, 1.326, 8.423], [4.163, 8.235, 1.033], [9.767, 8.752, 0.114], [11.645, 3.044, 6.398], [10.696, 5.224, 1.168], [6.72, 10.126, 9.465], [13.572, 2.41, 9.656], [9.823, 1.563, 9.549], [9.391, 8.356, 7.079], [12.736, 14.081, 11.677], [4.213, 11.189, 6.952], [3.722, 1.076, 11.766], [0.911, 12.245, 2.89], [6.999, 14.203, 13.576], [13.097, 6.077, 8.255], [8.205, 1.47, 6.038], [8.464, 6.022, 4.291], [4.548, 7.185, 11.816], [12.325, 10.258, 12.691], [9.172, 5.368, 8.321], [9.655, 8.169, 10.64], [11.431, 13.725, 7.147], [5.894, 3.83, 10.249], [9.398, 13.555, 3.27], [3.66, 10.766, 10.534], [0.199, 14.053, 5.921], [6.286, 8.736, 4.626], [1.999, 8.923, 3.906]], "Te": [[0.405, 12.054, 8.791], [11.911, 12.754, 1.087], [4.268, 1.367, 1.488], [13.046, 7.83, 2.261], [9.124, 4.457, 12.122], [2.111, 0.333, 4.347], [0.661, 9.636, 0.18], [12.547, 11.017, 5.025], [3.289, 12.38, 14.077], [5.992, 6.553, 7.387], [10.555, 1.304, 0.216], [12.319, 10.913, 8.841], [0.819, 3.93, 6.164], [7.364, 2.574, 2.459], [5.165, 2.807, 5.736], [13.414, 2.695, 3.002], [12.436, 6.676, 4.643], [5.833, 11.917, 2.429], [0.582, 6.157, 1.109], [6.109, 14.305, 9.183], [0.504, 0.858, 0.358], [13.8, 3.458, 13.325], [2.231, 4.991, 10.159], [0.416, 8.297, 11.249], [8.174, 12.147, 6.455], [6.488, 10.165, 13.116], [3.915, 5.281, 3.658], [12.8, 5.806, 12.199], [7.062, 5.909, 0.399], [9.621, 9.948, 3.288], [1.695, 7.98, 6.961], [9.2, 12.07, 11.663]]}}, "structure_relaxed_by_dft": {"cubic_cell_side_angstrom": 14.623, "positions_angstrom": {"Ge": [[2.947, 6.028, 6.419], [11.822, 12.246, 11.329], [5.228, 13.552, 11.723], [9.452, 10.071, 9.065], [12.526, 4.527, 10.061], [7.387, 14.129, 4.597], [6.596, 2.034, 14.586], [2.78, 2.332, 6.374], [0.951, 12.03, 5.506], [10.418, 1.158, 7.103], [10.147, 9.803, 12.489], [13.984, 13.576, 13.803], [7.818, 4.758, 6.349], [8.465, 9.797, 5.522], [10.592, 5.113, 3.625], [1.077, 3.286, 8.957], [7.504, 8.624, 0.35], [4.689, 6.411, 14.108], [10.211, 3.712, 9.836], [12.149, 3.321, 0.829], [12.406, 13.962, 4.615], [7.489, 6.125, 10.064], [1.008, 11.741, 13.377], [6.213, 11.953, 8.197], [2.631, 7.08, 2.514], [3.01, 0.454, 13.97], [1.205, 10.705, 11.04], [4.576, 4.836, 8.031], [0.641, 6.92, 9.551], [7.219, 9.755, 2.598], [9.673, 1.309, 2.712], [11.181, 2.793, 4.09], [3.825, 9.518, 13.011], [7.767, 12.343, 0.395], [4.356, 9.189, 8.703], [2.593, 3.532, 1.682], [7.05, 2.435, 11.61], [2.832, 10.483, 2.14], [14.012, 11.575, 2.252]], "Se": [[3.137, 4.653, 14.133], [2.511, 1.447, 8.59], [4.252, 8.169, 1.087], [9.882, 8.852, 0.023], [11.847, 2.916, 6.381], [10.716, 5.212, 1.212], [6.896, 10.136, 9.56], [13.664, 2.443, 9.75], [9.973, 1.386, 9.452], [9.62, 8.523, 7.115], [12.887, 14.32, 11.831], [4.244, 11.131, 7.16], [3.789, 0.977, 11.807], [1.453, 12.565, 3.012], [7.087, 14.377, 13.683], [13.256, 6.124, 8.453], [8.345, 1.417, 6.033], [8.563, 6.055, 4.363], [4.475, 7.376, 11.953], [12.402, 10.596, 12.966], [9.385, 5.395, 8.378], [9.93, 8.253, 10.732], [11.609, 13.758, 6.962], [5.957, 4.083, 10.105], [9.474, 13.633, 3.274], [3.582, 10.744, 10.761], [0.136, 14.444, 5.915], [6.409, 8.872, 4.668], [2.271, 8.849, 4.021]], "Te": [[0.367, 12.243, 9.109], [12.3, 13.185, 1.139], [4.391, 1.342, 1.392], [13.263, 7.747, 2.443], [9.071, 4.193, 12.11], [2.177, 0.644, 4.526], [0.485, 9.82, 0.518], [13.0, 11.149, 4.68], [3.331, 12.51, 14.294], [6.286, 6.781, 7.465], [10.54, 1.349, 0.223], [12.475, 11.115, 9.033], [0.861, 4.211, 6.462], [7.386, 2.48, 2.571], [5.256, 3.057, 6.137], [13.509, 2.704, 2.947], [12.535, 6.528, 4.741], [5.902, 11.99, 2.376], [0.546, 6.192, 1.171], [6.075, 14.338, 9.228], [0.618, 0.963, 0.248], [13.851, 3.602, 13.481], [2.044, 5.011, 10.603], [14.556, 8.439, 11.513], [8.25, 12.239, 6.536], [6.547, 10.324, 13.232], [3.939, 5.066, 3.5], [12.616, 5.822, 12.34], [7.167, 6.027, 0.125], [9.725, 10.076, 3.28], [1.677, 8.198, 7.525], [9.265, 12.188, 11.822]]}}, "run_times": ["melt and quench on a learned NEP in LAMMPS, and an anneal on PET-MAD-S 1.6, 6 runs (100 atoms): 709 to 1,390 s each on 4 vCPUs (AMD EPYC, Intel Xeon).", "r²SCAN+rVV10 relaxation in VASP, 6 runs (100 atoms): 671 to 1,076 s each on 16 vCPUs (AMD EPYC, Intel Xeon).", "r²SCAN response to a field in VASP, 4 runs (100 atoms): 1,678 to 4,236 s each on 16 vCPUs (AMD EPYC, Intel Xeon).", "r²SCAN+rVV10 force constants in VASP, 4 runs (100 atoms): 506 to 691 s each on 16 vCPUs (AMD EPYC, Intel Xeon).", "r²SCAN+rVV10 elastic constants in VASP, 6 runs (100 atoms): 751 to 1,222 s each on 16 vCPUs (AMD EPYC, Intel Xeon).", "HSE06 levels in VASP, 4 runs (100 atoms): 182 to 272 s each on 16 vCPUs (AMD EPYC, Intel Xeon).", "r²SCAN optical spectrum in VASP, 4 runs (100 atoms): 450 to 1,042 s each on 16 vCPUs (AMD EPYC)."]}